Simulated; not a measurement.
{"formula": "InS", "space_group": "P-6m2", "property": "electronic permittivity and Born charges", "method": {"name": "HSE06 perturbation theory, with the ions held, on the structure from r²SCAN+rVV10", "program": "dft", "known_error": "In our tests of HSE06 on 19 crystals without moments, the electronic permittivity was typically 2% from the measured one, and at worst 35% too low."}, "notes": ["The indices and the reflectance, at normal incidence, hold well below the gap and above the vibrations, and the polarisability is by Clausius and Mossotti's relation. A single permittivity is a mean over directions, and the single index and the reflectance follow from the mean electronic permittivity. The principal indices are listed lowest first, and the birefringence is their spread.", "Tensors have x along a and y in the plane of a and b, and a Born tensor is that of the atom at its site's listed position, with a row for each direction of the field. An element's sites are numbered in the structure's order.", "The structure's stability wasn't tested in HSE06.", "The remaining notes are on the crystal's structure and ground state.", "The gap in r²SCAN+rVV10 is typically 20 to 30% too narrow, by our tests."], "caution": "Some of these results are doubtful; see the notes after them.", "structure": {"cell": {"a": 3.869, "c": 16.24}, "sites": [["In", "2g", 0, 0, 0.0859], ["In", "2h", "1/3", "2/3", 0.4141], ["S", "2g", 0, 0, 0.3421], ["S", "2i", "2/3", "1/3", 0.1579]], "relaxed_in": "r²SCAN+rVV10", "starting_structure": "a guess, made by putting other elements into another crystal's structure, and relaxing or resizing it with learned potentials"}, "values": {"electronic_permittivity": 6.03, "refractive_index": 2.46, "principal_refractive_indices": [2.348, 2.507, 2.507], "birefringence": 0.16, "reflectance_below_the_gap": 0.177, "electronic_polarisability_Å3_per_formula_unit": 7.87, "electronic_permittivity_tensor": [[6.29, 0, 0], [0, 6.29, 0], [0, 0, 5.51]], "born_charges_e": [{"site": "In1", "mean": 2.06, "tensor": [[2.45, 0, 0], [0, 2.45, 0], [0, 0, 1.29]]}, {"site": "In2", "mean": 2.06, "tensor": [[2.46, 0, 0], [0, 2.46, 0], [0, 0, 1.24]]}, {"site": "S1", "mean": -2.05, "tensor": [[-2.44, 0, 0], [0, -2.44, 0], [0, 0, -1.25]]}, {"site": "S2", "mean": -2.07, "tensor": [[-2.47, 0, 0], [0, -2.47, 0], [0, 0, -1.28]]}]}, "ground_state": {"method": "r²SCAN+rVV10", "program": "dft", "energy_above_hull_meV_per_atom": 14, "magnetic_order": "none"}, "notes_on_the_results": {"notes": ["Where the gap without exact exchange is narrow or closed, as it is here, HSE06's electronic permittivity can be far off.", "The remaining notes are on the crystal's structure and ground state.", "The crystal lies 14 meV per atom above another structure of this formula, a measured one (COD 1540925) in space group Pnnm."]}, "run_times": {"this_property": ["HSE06 single point (8 atoms, 72 k-points): 16 s on 16 vCPUs (Intel Xeon).", "HSE06 DFPT permittivity and Born charges with their ground state (8 atoms, 72 k-points, 784-point k-mesh for the field's response in a reduced basis, 1,024-point k-mesh for the sum of the electric susceptibility, 9-point k-mesh for the exact exchange in that response): 10 min on 32 vCPUs (Intel Xeon).", "Together these used 5.6 vCPU-hours."]}}